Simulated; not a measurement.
{"material": "amorphous Hf₀.₅Sc₀.₅O₁.₂₇N₀.₃₂ on GaN", "family": "amorphous insulators on GaN and silicon carbide", "design": {"channel": "GaN", "host": "Sc", "guest": "Hf", "share": 0.5, "nitrogen": 0.2}, "what": "one cell of amorphous Hf₀.₅Sc₀.₅O₁.₂₇N₀.₃₂", "formula": "Hf20Sc20N12O52", "method": "Quenched from the melt with the learned potential PET-MAD, which also gave the vibrations, and relaxed with its cell in r²SCAN (our DFT code). The gap with vibrations is from one snapshot, so its difference from the gap at rest is noisy. A gap is at Γ. It passes over one filled level for every 20 anions, and up to as many empty ones that are spread over fewer than ten atoms. The optical permittivity is from r²SCAN in VASP.", "check_against_measurements": {"summary": "Barriers for holes were compared with 18 photoemission values from three groups, mostly of simple oxides on GaN. A change of insulator within one group's values was 0.63 eV off, against 1.03 eV for predicting no change, but among the metal oxides alone it was hardly better than predicting no change. Barriers for electrons failed the same check (1.6 eV off, no better than no change), and oxynitrides, the interface's own dipole and the other properties are unchecked.", "properties": {"barrier for holes": {"bar": "missed, with an error in a change of 0.63 eV, where 0.5 was allowed and predicting no change gives 1.03", "least_change_taken_as_resolved": "0.65 eV"}}, "failed": {"barrier for electrons": "an error in a change of 1.63 eV, against a bar of 0.50 and 1.60 for predicting no change"}}, "known_limit": "Against 12 measured cases on GaN and SiC, ten of this method's conduction edges were within about 0.8 eV, as often high as low. MgO's was about 3 eV too low, and that of an oxide of Al and Ti 1.5 eV too high. So a change in the barrier for electrons between insulators was no better than predicting none.", "caveats": ["By our own rule, a cell is partly crystallised if its cations' strongest Bragg peak is over half a perfect crystal's. Glassy ones have 0.15 to 0.4 of it, and some lie between.", "The hybrid's gaps of these glasses can miss those of real films by about 2 eV either way. Silica's is 9.9 eV against a measured 8.9 (Afanas'ev and Stesmans, 2000), and MgO's barriers on GaN are 2.3 eV for holes and 0.1 for electrons, against a measured 1.2 and 2.8 (Supardan and colleagues, 2019)."], "quench_ps": 13.8, "partly_crystallised": false, "density_g_cm3": 6.766, "optical_permittivity_zz": 4.577, "gap_ev": {"r2scan": 3.494, "hse06": 4.423, "dielectric_dependent_pbe0": 4.906, "dielectric_dependent_pbe0_with_vibrations": 4.723}, "cations": {"Hf": {"anions_around": 6.05, "median_bond_angstrom": 2.117}, "Sc": {"anions_around": 5.75, "median_bond_angstrom": 2.121}}, "largest_force_left_ev_angstrom": 0.038, "structure_from_learned_potential": {"lattice_angstrom": [[11.024, 0.0, 0.0], [0.0, 11.024, 0.0], [0.0, 0.0, 11.024]], "sites_fractional": [["Hf", 0.5512, 0.066, 0.3742], ["O", 0.6377, 0.6919, 0.186], ["O", 0.1782, 0.1938, 0.0056], ["Hf", 0.7168, 0.6279, 0.723], ["Sc", 0.2132, 0.953, 0.8913], ["N", 0.6418, 0.0114, 0.5308], ["O", 0.4898, 0.3153, 0.5622], ["Sc", 0.4183, 0.0277, 0.6631], ["O", 0.0952, 0.8609, 0.7565], ["O", 0.2098, 0.2773, 0.5051], ["O", 0.5405, 0.8905, 0.7309], ["Sc", 0.6494, 0.568, 0.3326], ["O", 0.1696, 0.6163, 0.7157], ["N", 0.8794, 0.5464, 0.6977], ["Sc", 0.2034, 0.8001, 0.1667], ["Hf", 0.0229, 0.2427, 0.0797], ["Sc", 0.5235, 0.3178, 0.1695], ["O", 0.0443, 0.8218, 0.2646], ["Hf", 0.8636, 0.1534, 0.7888], ["Sc", 0.9559, 0.9497, 0.9684], ["O", 0.6898, 0.7471, 0.5835], ["Hf", 0.53, 0.8344, 0.1771], ["Hf", 0.6587, 0.5654, 0.0403], ["O", 0.4716, 0.8935, 0.3575], ["N", 0.829, 0.5159, 0.9931], ["O", 0.9425, 0.0644, 0.1131], ["O", 0.8447, 0.2704, 0.1638], ["Sc", 0.0794, 0.0066, 0.6578], ["O", 0.3009, 0.7987, 0.8928], ["O", 0.2565, 0.0676, 0.744], ["O", 0.0557, 0.7262, 0.5331], ["O", 0.1149, 0.8941, 0.0289], ["Hf", 0.6106, 0.2949, 0.7026], ["Hf", 0.373, 0.2893, 0.4215], ["O", 0.1185, 0.0024, 0.4635], ["Sc", 0.2988, 0.1345, 0.1394], ["N", 0.7652, 0.0069, 0.868], ["O", 0.0331, 0.3639, 0.6871], ["Sc", 0.5942, 0.082, 0.9295], ["Hf", 0.4898, 0.5092, 0.5595], ["O", 0.1484, 0.4569, 0.8896], ["Hf", 0.4618, 0.7436, 0.8268], ["Hf", 0.5211, 0.8116, 0.5317], ["Sc", 0.2946, 0.9592, 0.4225], ["Sc", 0.9474, 0.6541, 0.0745], ["O", 0.0316, 0.3906, 0.1916], ["Hf", 0.8947, 0.4103, 0.5677], ["N", 0.6133, 0.4748, 0.6945], ["O", 0.0072, 0.6492, 0.8904], ["Sc", 0.7234, 0.8326, 0.929], ["Sc", 0.2403, 0.6932, 0.5606], ["Hf", 0.8053, 0.132, 0.4949], ["Sc", 0.2091, 0.4241, 0.6954], ["O", 0.825, 0.7839, 0.7726], ["O", 0.689, 0.4443, 0.2015], ["O", 0.378, 0.737, 0.1745], ["O", 0.3453, 0.3502, 0.7931], ["N", 0.3407, 0.86, 0.5705], ["N", 0.623, 0.6739, 0.89], ["O", 0.8783, 0.0362, 0.3452], ["O", 0.6979, 0.2311, 0.8545], ["O", 0.1414, 0.646, 0.0869], ["N", 0.2712, 0.4026, 0.3], ["O", 0.0221, 0.0661, 0.8395], ["N", 0.4347, 0.1875, 0.2749], ["O", 0.9204, 0.2784, 0.4164], ["O", 0.6908, 0.186, 0.344], ["Sc", 0.4147, 0.4315, 0.9493], ["O", 0.5057, 0.6557, 0.4242], ["O", 0.5632, 0.8952, 0.0072], ["Sc", 0.7429, 0.9208, 0.6719], ["Sc", 0.3216, 0.191, 0.8765], ["O", 0.1174, 0.1748, 0.2484], ["O", 0.4517, 0.5007, 0.1298], ["O", 0.6446, 0.1794, 0.0822], ["O", 0.4021, 0.2693, 0.0366], ["O", 0.5937, 0.4116, 0.9707], ["O", 0.2413, 0.9708, 0.2413], ["O", 0.4649, 0.6716, 0.6588], ["O", 0.4936, 0.1477, 0.7842], ["O", 0.3946, 0.0973, 0.4915], ["O", 0.3114, 0.5074, 0.5578], ["Hf", 0.0505, 0.0025, 0.2959], ["Hf", 0.1137, 0.3315, 0.3598], ["O", 0.7695, 0.4841, 0.435], ["N", 0.9264, 0.2882, 0.9218], ["O", 0.8978, 0.6002, 0.2469], ["N", 0.8913, 0.0358, 0.6297], ["Hf", 0.7743, 0.1013, 0.2005], ["O", 0.3546, 0.039, 0.9864], ["Hf", 0.3615, 0.5578, 0.2814], ["Hf", 0.8671, 0.4202, 0.2793], ["Sc", 0.0392, 0.6632, 0.3676], ["Hf", 0.1923, 0.6376, 0.9084], ["N", 0.7808, 0.2662, 0.6295], ["O", 0.0172, 0.4807, 0.4278], ["O", 0.227, 0.6706, 0.361], ["O", 0.6431, 0.9761, 0.2322], ["Hf", 0.9661, 0.4608, 0.8511], ["O", 0.8572, 0.8099, 0.0422], ["O", 0.371, 0.589, 0.8833], ["Sc", 0.9954, 0.7139, 0.7093], ["Sc", 0.7584, 0.3234, 0.0025], ["O", 0.4981, 0.4457, 0.3692]]}, "structure_after_r2scan": {"lattice_angstrom": [[11.173, -0.235, 0.084], [-0.235, 11.209, 0.041], [0.084, 0.041, 10.723]], "sites_fractional": [["Hf", 0.55, 0.0611, 0.3681], ["O", 0.6418, 0.6864, 0.1921], ["O", 0.1807, 0.1858, 0.9958], ["Hf", 0.7177, 0.63, 0.7183], ["Sc", 0.2289, 0.9502, 0.8969], ["N", 0.6354, 0.0112, 0.5301], ["O", 0.4766, 0.3161, 0.5732], ["Sc", 0.4243, 0.0226, 0.664], ["O", 0.0755, 0.879, 0.7792], ["O", 0.2033, 0.2563, 0.4927], ["O", 0.5371, 0.8874, 0.7332], ["Sc", 0.6503, 0.5564, 0.3394], ["O", 0.1691, 0.6251, 0.7243], ["N", 0.8793, 0.5517, 0.6989], ["Sc", 0.209, 0.8013, 0.1732], ["Hf", 0.0235, 0.2375, 0.0638], ["Sc", 0.5273, 0.3132, 0.1675], ["O", 0.0472, 0.8194, 0.2683], ["Hf", 0.8535, 0.1594, 0.784], ["Sc", 0.9692, 0.9469, 0.9458], ["O", 0.6877, 0.7505, 0.5788], ["Hf", 0.5339, 0.8221, 0.1806], ["Hf", 0.6619, 0.562, 0.0433], ["O", 0.4714, 0.8882, 0.3563], ["N", 0.8314, 0.5163, 0.0021], ["O", 0.9405, 0.0663, 0.0951], ["O", 0.8462, 0.2662, 0.1582], ["Sc", 0.0732, 0.0206, 0.664], ["O", 0.3008, 0.7968, 0.8977], ["O", 0.2592, 0.0632, 0.7435], ["O", 0.0618, 0.7261, 0.537], ["O", 0.1183, 0.9039, 0.0358], ["Hf", 0.6121, 0.297, 0.6979], ["Hf", 0.3695, 0.2826, 0.4243], ["O", 0.1158, 0.9981, 0.4649], ["Sc", 0.2974, 0.1358, 0.1401], ["N", 0.7563, 0.0078, 0.8637], ["O", 0.0316, 0.3759, 0.6846], ["Sc", 0.5866, 0.0801, 0.9284], ["Hf", 0.4782, 0.5077, 0.5701], ["O", 0.1398, 0.4609, 0.8976], ["Hf", 0.4676, 0.7444, 0.8438], ["Hf", 0.5186, 0.8079, 0.534], ["Sc", 0.2903, 0.9578, 0.4288], ["Sc", 0.948, 0.6688, 0.0792], ["O", 0.0353, 0.3831, 0.1811], ["Hf", 0.897, 0.4151, 0.5652], ["N", 0.615, 0.4754, 0.6898], ["O", 0.0098, 0.6547, 0.8962], ["Sc", 0.7258, 0.8344, 0.9305], ["Sc", 0.2414, 0.6907, 0.5613], ["Hf", 0.8043, 0.1364, 0.4874], ["Sc", 0.2015, 0.4349, 0.7097], ["O", 0.8259, 0.7875, 0.7701], ["O", 0.6905, 0.4362, 0.2062], ["O", 0.3792, 0.7303, 0.1722], ["O", 0.3402, 0.3585, 0.7965], ["N", 0.3417, 0.8549, 0.5735], ["N", 0.6292, 0.6691, 0.8911], ["O", 0.8813, 0.04, 0.3369], ["O", 0.6922, 0.2298, 0.8524], ["O", 0.1361, 0.6519, 0.0971], ["N", 0.2768, 0.4, 0.299], ["O", 0.0133, 0.0896, 0.831], ["N", 0.4348, 0.1854, 0.2749], ["O", 0.917, 0.2823, 0.4097], ["O", 0.6915, 0.1779, 0.3368], ["Sc", 0.421, 0.4344, 0.9515], ["O", 0.5027, 0.6501, 0.4273], ["O", 0.5521, 0.8725, 0.9987], ["Sc", 0.7416, 0.923, 0.6677], ["Sc", 0.3238, 0.1948, 0.8699], ["O", 0.1185, 0.1707, 0.2408], ["O", 0.4649, 0.5015, 0.134], ["O", 0.6408, 0.1786, 0.0815], ["O", 0.3989, 0.2743, 0.0376], ["O", 0.5966, 0.4095, 0.97], ["O", 0.2446, 0.9715, 0.2436], ["O", 0.4655, 0.6698, 0.6689], ["O", 0.4915, 0.1513, 0.781], ["O", 0.3969, 0.0922, 0.4925], ["O", 0.3008, 0.5083, 0.5624], ["Hf", 0.0516, 0.9994, 0.2931], ["Hf", 0.1156, 0.3293, 0.3516], ["O", 0.7786, 0.4849, 0.4335], ["N", 0.9186, 0.2945, 0.9154], ["O", 0.9063, 0.598, 0.248], ["N", 0.887, 0.0416, 0.6235], ["Hf", 0.7781, 0.097, 0.1893], ["O", 0.3677, 0.0444, 0.9852], ["Hf", 0.3674, 0.5563, 0.2854], ["Hf", 0.8725, 0.4183, 0.271], ["Sc", 0.0444, 0.6589, 0.3678], ["Hf", 0.1936, 0.6368, 0.9184], ["N", 0.7799, 0.2683, 0.624], ["O", 0.0244, 0.4772, 0.4225], ["O", 0.2302, 0.6697, 0.3601], ["O", 0.6415, 0.9729, 0.2186], ["Hf", 0.9597, 0.4698, 0.8564], ["O", 0.8613, 0.8183, 0.0394], ["O", 0.3685, 0.5912, 0.8993], ["Sc", 0.9956, 0.7198, 0.7147], ["Sc", 0.756, 0.3235, 0.0026], ["O", 0.4967, 0.4432, 0.3785]]}, "run_times": ["r²SCAN and HSE06 on the channel's crystal in our DFT code (4 atoms): 11 s on 16 vCPUs (Intel Xeon).", "melt, quench and vibrations of the glass with PET-MAD, 6 runs (104 atoms): 1,824 to 4,767 s each on 4 vCPUs (AMD EPYC).", "r²SCAN relaxation of the glass in our DFT code, 6 runs (104 atoms): 201 to 849 s each on 16 vCPUs (AMD EPYC, Intel Xeon).", "levels of the glass in our DFT code, once with HSE06 and twice with dielectric-dependent PBE0, 6 runs (104 atoms): 426 to 971 s each on 16 vCPUs (AMD EPYC, Intel Xeon).", "melt and quench of the insulator on the channel with PET-MAD, 10 runs (285 atoms): 771 to 1,840 s each on 16 vCPUs (AMD EPYC, Intel Xeon).", "r²SCAN relaxation of the stack in our DFT code, 10 runs (375 atoms): 482 to 1,210 s each on 16 vCPUs (AMD EPYC, Intel Xeon)."]}